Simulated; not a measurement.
{"formula": "CsZnPO4", "space_group": "Pna2_1", "property": "Bader charges", "method": {"name": "r²SCAN, with Bader's analysis of the density", "program": "our DFT code", "known_error": "In our tests on over 100 crystals, our DFT code's and VASP's mean charges of an element differed by 0.01 e in the median, and by about 0.3 e at most, in perchlorates, where our DFT code's match a calculation with all the electrons."}, "notes": ["A Bader charge is not an oxidation state: in a salt it's usually smaller, and in an alloy it also counts how the atoms share the space.", "Our own script averages the atoms' charges, and gives any maximum of the density on a bond between two like atoms of a non-metal or metalloid to those atoms.", "The remaining notes are on the crystal's structure and ground state.", "The gap in r²SCAN is typically 20 to 30% too narrow, by our tests."], "structure": {"cell": {"a": 9.387, "b": 9.269, "c": 5.406}, "sites": [["Cs", "4a", 0.0033, 0.2061, 0], ["Zn", "4a", 0.174, 0.5852, 0.0056], ["P", "4a", 0.1923, 0.4134, 0.5068], ["O", "4a", 0.0306, 0.3928, 0.5098], ["O", "4a", 0.2361, 0.7757, 0.105], ["O", "4a", 0.2362, 0.5411, 0.6743], ["O", "4a", 0.2449, 0.4447, 0.2411]], "relaxed_in": "r²SCAN", "starting_structure": "a calculated one from the Materials Project"}, "values": {"mean_charges_e": {"Cs": 0.9, "Zn": 1.4, "P": 3.88, "O": -1.55}, "mean_basin_volumes_Å3": {"Cs": 35.6, "Zn": 10.8, "P": 2.8, "O": 16.6}}, "ground_state": {"method": "r²SCAN", "program": "our DFT code", "energy_above_hull_meV_per_atom": 0, "magnetic_order": "none"}, "run_times": {"this_property": ["Our DFT code, r²SCAN single point with Bader charges (28 atoms, 90 k-points): 29 s on 16 vCPUs (AMD EPYC)."]}}